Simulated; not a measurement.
{"formula": "Rb3PrSm2Te6", "space_group": "C2/m", "property": "band gap", "method": {"name": "HSE06, without phonons or spin–orbit coupling", "program": "our DFT code", "known_error": "In our tests on six semiconductors with 4f electrons in the core, HSE06's gap was narrower than the measured one, mostly an edge of absorption, by 0.35 eV on average and by up to 0.6."}, "notes": ["Spin–orbit coupling, which is left out, may narrow this gap.", "In our tests on 257 tellurides, it took 0.2 eV off the gap in the median, and up to 0.6.", "HSE06's band edges were sought on its k-mesh, at points where the ground state's bands lie at or near their edges, and where its own levels pointed to a narrower gap. So a place that symmetry doesn't fix is usually taken from those bands, and is only rough.", "Real 4f levels can lie within the gap, and absorb light below it.", "The gap with spin–orbit coupling isn't calculated, since our PAW files with 4f electrons in the core are only scalar-relativistic.", "Coordinates of k are in the reciprocal axes of the conventional cell.", "The remaining notes are on the crystal's structure and ground state.", "Pr and Sm are calculated as trivalent, with their 4f electrons held in the core, so those moments and levels are left out. Their PAW files are pslibrary's, regenerated with an added f projector that was set by agreement with VASP.", "Sm's empty 4f level may really lie below the conduction band, and narrow the gap."], "structure": {"cell": {"a": 7.94, "b": 13.752, "c": 8.852, "beta": 107.4}, "sites": [["Rb", "2a", 0, 0, 0], ["Rb", "4g", 0, 0.3349, 0], ["Pr", "2d", 0, 0.5, 0.5], ["Sm", "4h", 0, 0.1669, 0.5], ["Te", "4i", 0.2306, 0, 0.7065], ["Te", "8j", 0.2382, 0.331, 0.7072]], "relaxed_in": "r²SCAN+rVV10", "starting_structure": "a calculated one from the Alexandria database"}, "values": {"band_gap_eV": 1.91, "gap_type": "indirect", "valence_top_at": "Γ", "conduction_bottom_at": "zone-boundary point k = (0, 1, 0)", "least_direct_gap_eV": 2.48, "least_direct_gap_at": "near k = (0, 0.84, 0)", "band_gap_with_spin_orbit_eV": null}, "ground_state": {"method": "r²SCAN+rVV10", "program": "our DFT code", "energy_above_hull_meV_per_atom": 1, "band_gap_eV": 1.54, "magnetic_order_without_4f_moments": "none"}, "run_times": {"this_property": ["Our DFT code, HSE06 single point with band energies (12 atoms, 3×3×3 k-mesh, bands at 8 k-points): 4.8 min on 16 vCPUs (Intel Xeon)."]}}